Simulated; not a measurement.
{"formula": "Cs2BaCeF8", "space_group": "I-4m2", "property": "band gap", "method": {"name": "HSE06, without phonons or spin–orbit coupling, but for the values that name the coupling", "program": "dft", "known_error": "In our three tests on gaps that end in an empty f level, HSE06 without spin–orbit coupling lay 0 to 1.1 eV above the measured optical gap."}, "notes": ["HSE06's band edges were sought on its k-mesh, at points where the ground state's bands lie at or near their edges, and where its own levels pointed to a narrower gap. So a place that symmetry doesn't fix is usually taken from those bands, and is only rough.", "The change that spin–orbit coupling makes to the gap is from HSE06 made self-consistent with it.", "Coordinates of k are in the reciprocal axes of the conventional cell."], "structure": {"cell": {"a": 6.463, "c": 11.63}, "sites": [["Cs", "2a", 0, 0, 0], ["Cs", "2c", 0, 0.5, 0.25], ["Ba", "2b", 0, 0, 0.5], ["Ce", "2d", 0, 0.5, 0.75], ["F", "16j", 0.1939, 0.2836, 0.6363]], "relaxed_in": "r²SCAN", "starting_structure": "a calculated one from the Alexandria database"}, "values": {"band_gap_eV": 4.55, "gap_type": "indirect, but nearly direct", "valence_top_at": "near k = (0.54, 0, 0)", "conduction_bottom_at": "zone-boundary point k = (0, 0, 1)", "least_direct_gap_eV": 4.56, "least_direct_gap_at": "near k = (0.54, 0, 0)", "band_gap_with_spin_orbit_eV": 4.35, "gap_type_with_spin_orbit": "direct", "conduction_bottom_with_spin_orbit_at": "near k = (0.54, 0.04, 0)", "least_direct_gap_with_spin_orbit_eV": 4.35}, "ground_state": {"method": "r²SCAN", "program": "dft", "energy_above_hull_meV_per_atom": 29, "band_gap_eV": 2.92, "magnetic_order": "none"}, "run_times": {"this_property": ["HSE06 single point with band energies (12 atoms, 75 k-points, bands at 6 k-points): 3.4 min on 16 vCPUs (Intel Xeon).", "r²SCAN+SOC single point with band energies (12 atoms, 3×3×3 k-mesh, with a search for the band edges over many further k-points): 11 s on 16 vCPUs (Intel Xeon).", "HSE06+SOC single point with band energies (12 atoms, 75 k-points, bands at 4 k-points): 6.6 min on 32 vCPUs (Intel Xeon).", "Together these used 4.5 vCPU-hours."]}}